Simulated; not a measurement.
{"layers_of": "N", "formula": "N", "series": "Only the coverage changes.", "face": "C54-TiSi₂(111)", "about": "Part of a network of reactions for the thermal atomic layer deposition of TiSi2 on itself. The slab was cut from the crystal at rev-vdW-DF2's lattice (a = 4.805, b = 8.267, c = 8.541 Å), and is 6.9 Å thick, with its lowest 42% of atoms held and Si outermost. In rev-vdW-DF2 it had the lowest surface energy of 26 endings of 9 low-index faces that aren't polar, each in its smallest cell, at chemical potentials midway between those of the film's equilibria with its two neighbouring solids. In rev-vdW-DF2's tests of this slab with Cl, CO and an adatom, a finer k-mesh than the energies' moved an energy of adsorption by up to 0.01 eV (1.1%), a wider cell (where the site was the same) by 0.006 eV (0.5%), and more held layers by 0.04 eV (3.5%), where the percentages are of those energies' mean size. The film is taken to be this form of the crystal, though it may grow in another, or be amorphous.", "method": "Plane-wave PAW DFT in our DFT code. rev-vdW-DF2 made the structures and vibrations, from starts that learned potentials proposed, and r²SCAN+rVV10, optB88-vdW and RPBE are single points on those structures. optB88-vdW is close kin to rev-vdW-DF2, so their agreement shows little. RPBE has no dispersion, so it binds large fragments too weakly, to the slab and to each other. A star marks what is adsorbed. Energies are electronic, with no zero-point energy unless they say so. PET-MAD ran with D3 dispersion. The slab is Ti24Si48, with its lowest 30 atoms held, in a cell of 1.36 nm² by 22.5 Å, with a dipole correction. Its k-mesh is 2×2 shifted for structures and 3×3 for energies, which are extrapolated from a Gaussian smearing of 0.2 eV. Each energy had a search for lower electronic states. rev-vdW-DF2's also tested for a magnet, and the other methods have spin only where it found one. Each layer is the lowest that was found with every copy whole and touching the slab, and with no atom of the slab over about 1.8 Å from its site. It has to repeat with the cell, so an order that doesn't fit is missed. Copies may not come within bonding distance, of about 1.25 single bonds, except by metal, Si or B atoms, or as bare P. Nothing here tests a layer against breaking up, or against a compound of the film.", "known_errors": ["Against 9 binding energies of H, O and small molecules on Ru, Rh and Ir, derived from measurements, the mean absolute error was 0.33 eV (29% of the mean size) in rev-vdW-DF2, 0.49 (43%) in r²SCAN+rVV10, 0.33 (29%) in optB88-vdW and 0.29 (25%) in RPBE. In rev-vdW-DF2, all of them were too strong. RPBE's error is mostly that of NH₃ and two alkanes, which it binds too weakly or not at all. In rev-vdW-DF2, 7 differences between them of over 0.2 eV (0.61 on average) were 25% off, and 100% had the right sign. So rev-vdW-DF2 missed our pass mark (0.2 eV and 25%, with differences under 50% off and 85% right in sign). Trends between faces are barely tested. No measured case had a halogen, a precursor or a large ligand, or was on Mo or a compound.", "Against the 7 densest layers seen in vacuum on Ru and Rh, the mean absolute error was 0.10 of a layer (17% of the mean size) in rev-vdW-DF2, 0.14 (23%) in r²SCAN+rVV10, 0.10 (17%) in optB88-vdW and 0.08 (14%) in RPBE. Ours end where one more molecule binds by under 30 kT, partly at assumed temperatures, and Cl's and Br's were 56% and 31% too dense in rev-vdW-DF2, though slow sticking may limit the measured ones. Against 2 measured falls of binding with coverage on Ru, the mean absolute error was 0.18 eV (41% of the mean size) in rev-vdW-DF2, 0.15 (34%) in r²SCAN+rVV10, 0.18 (40%) in optB88-vdW and 0.07 (16%) in RPBE. So rev-vdW-DF2 met our pass mark (20% in the layers, and 0.2 eV and 50% in the falls). No measured case was of a large ligand, or on Mo or a compound.", "For 42 random fragments and faces, a search twice as long from another seed differed by 0.010 eV a copy on average over 216 counts (4% of their mean change with coverage), and 0.24 at worst, where no atom of the slab had moved by over 0.8 Å. Where one had, it was 0.037 eV a copy on average over 69 counts (11% of their mean change with coverage), and 0.23 at worst.", "In 54 random cases with no spin in the narrower cells, VASP's r²SCAN+rVV10 gave the changes in a copy's mean energy with coverage within 0.011 eV of this program's on average (2.4% of their mean size), and 0.05 eV at worst."], "search": "At each count the learned potential PET-MAD began 64 to 128 relaxations, of ordered and random arrangements and of changes to the lowest. Another learned potential also ranked the lowest, with short anneals. DFT relaxed up to 4 of each count, and a lower one may exist.", "reaction": "½ N2(g) → N*", "how_to_read": "A further copy's energy is the mean for those added since the row before. Structures have z from the clean slab's highest atom. Only the last listed copy vibrates, with everything else still, and it needn't be a typical one.", "clean_face_in_rev-vdW-DF2": {"sides_Å": [[11.89, 0.0], [-3.26, 11.46]], "repeats_of_its_smallest_cell": 6, "work_function_eV": 4.68, "highest_atoms_Å": "Si 5.89 2.70 -2.36; Si -0.05 2.70 -2.36; Si 8.77 6.52 -2.36; Si 2.82 6.52 -2.36; Si 5.70 10.34 -2.36; Si -0.24 10.34 -2.36; Ti 1.99 1.18 -1.77; Ti 7.94 1.18 -1.77; Ti 4.87 5.00 -1.77; Ti -1.08 5.00 -1.77; Ti 1.80 8.82 -1.77; Ti 7.74 8.82 -1.77; Ti 4.92 0.45 -1.00; Ti 10.87 0.45 -1.00; Ti 7.80 4.27 -1.00; Ti 1.86 4.27 -1.00; Ti 4.73 8.09 -1.00; Ti -1.21 8.09 -1.00; Si 3.81 2.75 -0.64; Si 9.75 2.75 -0.64; Si 6.68 6.57 -0.64; Si 0.74 6.57 -0.64; Si 3.61 10.39 -0.64; Si -2.33 10.39 -0.64; Si 6.14 2.61 0.00; Si 0.20 2.61 0.00; Si 9.02 6.43 0.00; Si 3.07 6.43 0.00; Si 5.95 10.25 0.00; Si 0.01 10.25 0.00"}, "layers": [{"copies": 1, "per_nm²": 0.7, "each_further_copy_eV": {"rev-vdW-DF2": -1.24, "r²SCAN+rVV10": -1.25, "optB88-vdW": -1.26, "RPBE": -0.7, "range": "0.56 eV, 50% of their mean size (0.02 eV without RPBE)", "signs": "agree"}, "in_rev-vdW-DF2": {"copies_by_their_bonds": {"N to 2 Si and 2 Ti": 1}, "bonds_to_the_slab_Å": {"N–Si": "1.75 to 1.76", "N–Ti": "2.10 to 2.20"}, "mean_bader_charge_e": -2.08, "work_function_eV": 4.67, "largest_move_of_a_slab_atom_Å": 0.48, "the_last_copy's_wavenumbers_cm-1": "320 402 774", "structure_Å": "N 6.55 8.20 -0.03"}}, {"copies": 3, "per_nm²": 2.2, "each_further_copy_eV": {"rev-vdW-DF2": -1.39, "r²SCAN+rVV10": -1.41, "optB88-vdW": -1.43, "RPBE": -0.85, "range": "0.58 eV, 46% of their mean size (0.04 eV without RPBE)", "signs": "agree"}, "mean_of_all_copies_eV": {"rev-vdW-DF2": -1.34, "r²SCAN+rVV10": -1.36, "optB88-vdW": -1.37, "RPBE": -0.8}, "in_rev-vdW-DF2": {"copies_by_their_bonds": {"N to 2 Si and 2 Ti": 3}, "bonds_to_the_slab_Å": {"N–Si": "1.75 to 1.76", "N–Ti": "2.12 to 2.21"}, "to_the_nearest_other_copy_Å": "4.74 to 4.86", "mean_bader_charge_e": -2.09, "work_function_eV": 4.65, "largest_move_of_a_slab_atom_Å": 0.62, "the_last_copy's_wavenumbers_cm-1": "319 385 783", "structure_Å": "N 9.64 4.33 -0.02; N 6.65 8.17 -0.06; N 6.80 0.54 -0.04"}}, {"copies": 6, "per_nm²": 4.4, "each_further_copy_eV": {"rev-vdW-DF2": -1.39, "r²SCAN+rVV10": -1.42, "optB88-vdW": -1.44, "RPBE": -0.85, "range": "0.59 eV, 46% of their mean size (0.05 eV without RPBE)", "signs": "agree"}, "mean_of_all_copies_eV": {"rev-vdW-DF2": -1.36, "r²SCAN+rVV10": -1.39, "optB88-vdW": -1.41, "RPBE": -0.83}, "in_rev-vdW-DF2": {"copies_by_their_bonds": {"N to 2 Si and 2 Ti": 6}, "bonds_to_the_slab_Å": {"N–Si": "1.75", "N–Ti": "2.12 to 2.21"}, "to_the_nearest_other_copy_Å": "4.78", "mean_bader_charge_e": -2.09, "work_function_eV": 4.62, "largest_move_of_a_slab_atom_Å": 0.64, "the_last_copy's_wavenumbers_cm-1": "314 376 795", "structure_Å": "N 6.65 8.12 -0.04; N 9.72 4.30 -0.04; N 0.70 8.12 -0.04; N 0.90 0.48 -0.04; N 6.84 0.48 -0.04; N 3.77 4.30 -0.04"}}, {"copies": 9, "per_nm²": 6.6, "mean_of_all_copies_eV": {"rev-vdW-DF2": -1.25, "r²SCAN+rVV10": -1.3, "optB88-vdW": -1.31, "RPBE": -0.7}, "in_rev-vdW-DF2": {"copies_by_their_bonds": {"N to 2 Si and 2 Ti": 6, "N to 1 Si and 3 Ti": 2, "N to 2 Si and 1 Ti": 1}, "bonds_to_the_slab_Å": {"N–Si": "1.68 to 1.77", "N–Ti": "1.91 to 2.33"}, "to_the_nearest_other_copy_Å": "2.55 to 4.71", "copies_under_a_slab_atom": 3, "mean_bader_charge_e": -2.02, "work_function_eV": 4.61, "largest_move_of_a_slab_atom_Å": 1.18, "the_last_copy_is_bonded": "N to 2 Si and 1 Ti", "the_last_copy's_wavenumbers_cm-1": "364 546 867", "structure_Å": "N 6.79 0.44 -0.06; N 0.73 8.47 0.15; N 6.72 8.07 -0.06; N 9.22 1.97 -0.68; N 0.11 6.01 -0.76; N 3.95 4.22 -0.10; N 0.80 0.46 -0.08; N 9.76 4.47 0.11; N 2.20 5.82 0.83"}}, {"copies": 12, "per_nm²": 8.8, "mean_of_all_copies_eV": {"rev-vdW-DF2": -1.2, "r²SCAN+rVV10": -1.28, "optB88-vdW": -1.27, "RPBE": -0.67}, "in_rev-vdW-DF2": {"copies_by_their_bonds": {"N to 2 Si and 2 Ti": 8, "N to 2 Si and 1 Ti": 4}, "bonds_to_the_slab_Å": {"N–Si": "1.68 to 1.79", "N–Ti": "2.00 to 2.27"}, "to_the_nearest_other_copy_Å": "2.58 to 2.92", "copies_under_a_slab_atom": 6, "mean_bader_charge_e": -2.05, "work_function_eV": 4.68, "largest_move_of_a_slab_atom_Å": 1.54, "the_last_copy_is_bonded": "N to 2 Si and 2 Ti", "the_last_copy's_wavenumbers_cm-1": "322 386 872", "structure_Å": "N 0.72 7.83 -0.12; N 9.87 4.23 -0.07; N 7.68 5.41 0.62; N -1.16 9.38 0.76; N 6.72 7.88 -0.24; N 1.83 10.13 0.15; N 7.77 10.19 0.19; N 1.05 0.51 -0.21; N 4.82 9.33 0.78; N 4.89 1.80 0.49; N 7.06 0.42 -0.18; N 3.71 4.42 -0.06"}}, {"copies": 15, "per_nm²": 11.0, "mean_of_all_copies_eV": {"rev-vdW-DF2": -1.16, "r²SCAN+rVV10": -1.26, "optB88-vdW": -1.23, "RPBE": -0.63}, "in_rev-vdW-DF2": {"copies_by_their_bonds": {"N to 2 Si and 2 Ti": 8, "N to 2 Si and 1 Ti": 5, "N to 1 Si and 1 Ti": 1, "N to 1 Si and 3 Ti": 1}, "bonds_to_the_slab_Å": {"N–Si": "1.64 to 1.80", "N–Ti": "1.81 to 2.31"}, "to_the_nearest_other_copy_Å": "2.58 to 2.94", "copies_under_a_slab_atom": 8, "mean_bader_charge_e": -2.01, "work_function_eV": 4.95, "largest_move_of_a_slab_atom_Å": 1.71, "the_last_copy_is_bonded": "N to 2 Si and 2 Ti", "the_last_copy's_wavenumbers_cm-1": "353 472 831", "structure_Å": "N 7.78 5.47 0.60; N 1.78 5.47 0.72; N 4.57 9.22 0.84; N 4.91 1.77 0.58; N 0.81 7.84 -0.41; N 1.90 10.14 -0.02; N 9.74 3.91 -0.11; N 7.04 10.88 1.00; N 9.05 9.66 -0.77; N -1.26 6.37 0.14; N 7.10 0.47 -0.16; N 1.06 0.73 0.07; N -0.78 9.55 0.79; N 6.72 8.09 -0.04; N 3.99 4.42 -0.11"}}, {"copies": 18, "per_nm²": 13.2, "mean_of_all_copies_eV": {"rev-vdW-DF2": -1.19, "r²SCAN+rVV10": -1.3, "optB88-vdW": -1.27, "RPBE": -0.65}, "in_rev-vdW-DF2": {"copies_by_their_bonds": {"N to 2 Si and 2 Ti": 11, "N to 2 Si and 1 Ti": 6, "N to 1 Si and 2 Ti": 1}, "bonds_to_the_slab_Å": {"N–Si": "1.63 to 1.79", "N–Ti": "1.88 to 2.59"}, "to_the_nearest_other_copy_Å": "2.44 to 2.70", "copies_under_a_slab_atom": 11, "mean_bader_charge_e": -2.04, "work_function_eV": 4.78, "largest_move_of_a_slab_atom_Å": 1.56, "the_last_copy_is_bonded": "N to 2 Si and 2 Ti", "the_last_copy's_wavenumbers_cm-1": "361 487 836", "structure_Å": "N 7.87 5.45 0.72; N 1.93 5.50 0.69; N 4.80 9.32 0.84; N 5.04 1.68 0.73; N 0.80 7.94 -0.23; N 1.77 10.25 0.41; N 9.90 3.97 -0.27; N 7.70 10.39 1.23; N 9.10 9.39 -0.87; N -1.16 6.35 0.10; N 6.96 0.15 -0.35; N 0.95 0.34 0.03; N -1.14 9.40 1.16; N 6.81 8.02 -0.22; N 3.94 4.08 -0.34; N 7.95 2.44 0.08; N 4.89 6.35 0.10; N 2.03 2.53 0.06"}}, {"copies": 21, "per_nm²": 15.4, "mean_of_all_copies_eV": {"rev-vdW-DF2": -1.17, "r²SCAN+rVV10": -1.31, "optB88-vdW": -1.25, "RPBE": -0.65}, "in_rev-vdW-DF2": {"copies_by_their_bonds": {"N to 2 Si and 2 Ti": 10, "N to 2 Si and 1 Ti": 8, "N to 1 Si and 2 Ti": 2, "N to 2 Si": 1}, "bonds_to_the_slab_Å": {"N–Si": "1.62 to 1.81", "N–Ti": "1.85 to 2.57"}, "to_the_nearest_other_copy_Å": "2.49 to 2.79", "copies_under_a_slab_atom": 11, "mean_bader_charge_e": -2.03, "work_function_eV": 5.12, "largest_move_of_a_slab_atom_Å": 1.46, "the_last_copy_is_bonded": "N to 2 Si and 2 Ti", "the_last_copy's_wavenumbers_cm-1": "425 592 872", "structure_Å": "N 2.00 2.65 0.09; N 7.95 2.57 0.10; N 7.80 10.26 0.34; N 0.32 5.54 -0.88; N 1.91 5.64 1.13; N -1.11 6.66 1.12; N 6.93 0.27 -0.17; N 7.75 5.55 0.84; N -1.05 9.58 0.90; N 4.98 9.84 1.40; N 3.94 4.32 -0.18; N 9.19 7.03 -0.96; N 5.00 1.85 0.74; N 6.66 7.99 -0.19; N 1.90 10.44 1.27; N 3.27 9.18 -0.72; N 0.86 8.05 -0.07; N 10.95 1.90 0.67; N 4.78 6.72 0.82; N 1.02 0.38 -0.29; N 9.74 4.41 -0.34"}}, {"copies": 24, "per_nm²": 17.6, "mean_of_all_copies_eV": {"rev-vdW-DF2": -1.21, "r²SCAN+rVV10": -1.37, "optB88-vdW": -1.3, "RPBE": -0.7}, "in_rev-vdW-DF2": {"copies_by_their_bonds": {"N to 2 Si and 1 Ti": 10, "N to 2 Si and 2 Ti": 6, "N to 1 Si and 2 Ti": 6, "N to 2 Si": 2}, "bonds_to_the_slab_Å": {"N–Si": "1.63 to 1.78", "N–Ti": "1.85 to 2.44"}, "to_the_nearest_other_copy_Å": "2.53 to 2.78", "copies_under_a_slab_atom": 12, "mean_bader_charge_e": -1.99, "work_function_eV": 5.47, "largest_move_of_a_slab_atom_Å": 1.27, "the_last_copy_is_bonded": "N to 2 Si", "the_last_copy's_wavenumbers_cm-1": "273 528 995", "structure_Å": "N 0.85 8.27 -0.13; N 0.59 5.49 -0.70; N 4.95 6.90 0.96; N 3.82 4.56 -0.02; N -0.99 6.90 0.96; N 2.05 3.10 1.20; N 3.33 9.45 -0.87; N 1.86 10.74 0.98; N 4.92 9.83 1.10; N -1.02 9.83 1.10; N 9.76 4.56 -0.02; N 6.54 5.49 -0.70; N 11.05 2.21 1.11; N 3.41 1.96 -0.82; N 6.79 8.27 -0.13; N 5.10 2.21 1.11; N 8.03 6.40 1.52; N 9.28 9.45 -0.87; N 6.96 0.69 -0.09; N 8.00 3.10 1.20; N 1.02 0.69 -0.09; N 7.80 10.74 0.98; N 9.35 1.96 -0.82; N 2.09 6.40 1.52"}}, {"copies": 28, "per_nm²": 20.6, "mean_of_all_copies_eV": {"rev-vdW-DF2": -1.22, "r²SCAN+rVV10": -1.39, "optB88-vdW": -1.29, "RPBE": -0.67}, "in_rev-vdW-DF2": {"copies_by_their_bonds": {"N to 2 Si and 2 Ti": 13, "N to 2 Si and 1 Ti": 11, "N to 2 Si and 3 Ti": 2, "N to 1 Si and 4 Ti": 1, "N to 2 Si": 1}, "bonds_to_the_slab_Å": {"N–Si": "1.64 to 1.96", "N–Ti": "1.97 to 2.45"}, "to_the_nearest_other_copy_Å": "2.42 to 2.79", "copies_under_a_slab_atom": 16, "mean_bader_charge_e": -2.03, "work_function_eV": 5.51, "largest_move_of_a_slab_atom_Å": 1.56, "the_last_copy_is_bonded": "N to 2 Si and 1 Ti", "the_last_copy's_wavenumbers_cm-1": "451 545 873", "structure_Å": "N 6.00 4.93 -0.19; N 9.39 3.56 -1.15; N 6.52 2.34 -0.96; N 8.80 1.04 -0.09; N 7.69 6.44 1.14; N 10.73 2.28 1.04; N 4.80 2.59 0.97; N 9.46 6.28 -0.82; N -0.16 4.76 0.14; N 3.04 11.08 -1.24; N -1.15 7.27 1.29; N 6.34 7.53 -1.10; N 4.67 7.17 0.92; N 1.56 11.08 1.00; N 4.51 10.03 0.90; N 3.35 3.74 -1.19; N 7.44 10.82 0.72; N 0.39 2.21 -1.00; N 3.06 1.07 -0.32; N 8.97 8.70 -0.09; N 1.84 3.41 0.95; N 0.51 6.81 -0.96; N -2.88 11.04 -1.36; N 1.79 6.23 1.32; N -1.55 10.79 1.38; N 2.62 8.60 -0.02; N -0.02 9.74 -0.81; N 7.86 3.50 1.05"}}], "denser_layers": "With 29 copies PET-MAD's relaxations left no such layer: two copies came within bonding distance (25 starts); one of the slab's atoms left its site (7 starts). DFT didn't try that count. So the last row is where the search ended, and a real layer may saturate before or after it.", "unevenness": "In rev-vdW-DF2 these counts lie above patches of a thinner and a denser layer: 9 (0.44 eV a cell), 12 (0.78 eV a cell), 15 (1.32 eV a cell), 18 (0.85 eV a cell), 21 (1.17 eV a cell). Either the copies gather into islands, or the denser layer rebuilds the face, or the cell or the search missed a lower arrangement.", "lower_structures": ["In rev-vdW-DF2, with 15 in the cell, a start in which one of the slab's atoms left its site ended 0.66 eV a cell lower, so that layer is at best metastable."], "whether_the_methods_agree_on_further_copies": {"margin_eV": 0.05, "on_each_member's_sign": {"agree": 3, "disagree": 0}, "on_each_pair's_order": {"agree": 2, "disagree": 0, "too_close_to_tell": 1}}, "doubts": ["Some of these results are doubtful; see the notes after them."], "notes_on_the_results": {"doubts": ["With 9, 12, 15, 18, 21, 24, 28 in the cell, atoms of the slab move by up to 1.7 Å, which the listed structures don't show. So those energies include a lifting of atoms or a rebuilding of the face, which wasn't searched for itself. They can lie several eV a cell above the lowest, so no further copy's energy is listed between such a row and the next."]}, "run_times": ["a search for a fragment's layers with the learned potential PET-MAD (102 atoms): 2,996 s on 16 vCPUs (AMD EPYC).", "anneals by molecular dynamics, and relaxations with a learned potential, and not DFT, 10 runs (73 to 100 atoms): 93 to 164 s each on one shared H100.", "relaxations with a learned potential, and not DFT, 10 runs (73 to 100 atoms): 1 to 2 s each on one shared H100.", "rev-vdW-DF2 relaxation of a slab in our DFT code, 38 runs (72 to 100 atoms): 25 to 185 s each on 16 vCPUs (AMD EPYC).", "rev-vdW-DF2 single point on a slab in our DFT code, with a search for lower electronic states, 12 runs (72 to 100 atoms): 15 to 381 s each on 16 vCPUs (AMD EPYC).", "r²SCAN+rVV10 single point on a slab in our DFT code, with a search for lower electronic states, 11 runs (72 to 100 atoms): 68 to 165 s each on 16 vCPUs (AMD EPYC).", "optB88-vdW single point on a slab in our DFT code, with a search for lower electronic states, 11 runs (72 to 100 atoms): 23 to 57 s each on 16 vCPUs (AMD EPYC).", "RPBE single point on a slab in our DFT code, with a search for lower electronic states, 11 runs (72 to 100 atoms): 31 to 43 s each on 16 vCPUs (AMD EPYC).", "rev-vdW-DF2 force constants of an adsorbate by finite differences in our DFT code, 10 runs (73 to 100 atoms): 67 to 102 s each on 16 vCPUs (AMD EPYC)."]}